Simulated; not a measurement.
{"formula": "SnV4O12", "space_group": "C2", "property": "Pockels effect", "method": {"name": "r²SCAN perturbation theory for χ⁽²⁾, the Raman tensors, the Born charges and the vibrations at Γ, in a clamped cell at 0 K and at low optical frequency", "program": "The DFT code, with our own scripts for combining those by Veithen, Gonze and Ghosez's formula", "known_error": "In our tests on ten bulk crystals with gaps over 1.5 eV in r²SCAN, a main entry was typically 16% from the measured one and 0.6 to 1.3 times it, but three or four times off against films of AlN and GaN, and other entries were rougher."}, "notes": ["r is in Voigt's notation, with x along a, y along b and z normal to both. Symmetry gives the entries that aren't listed, and all change sign in the inverted crystal.", "Each largest value is over all polarisations of the light and directions of the field. The field's sense, which isn't given, is the one that makes r positive, and its parts' signs follow that.", "A field E changes the refractive index n by −n³rE/2.", "The electrons' and the ions' parts are given for the six largest entries only.", "Where a cation has a lone pair, as Pb, Bi and Sn can, r²SCAN can greatly overstate the polar distortion, as it did in PbTiO₃ and Sn₂P₂S₆.", "The values leave out spin–orbit coupling.", "The remaining notes are on the crystal's structure and ground state.", "In our tests on thirteen oxides of pentavalent V, the gap in r²SCAN was from 13% narrower than the measured one to 30% wider, and more often wider."], "structure": {"cell": {"a": 10.219, "b": 8.897, "c": 5.867, "beta": 110}, "sites": [["Sn", "2a", 0, -0.0071, 0], ["V", "4c", 0.1966, 0.3287, 0.9781], ["V", "4c", 0.209, 0.5084, 0.4951], ["O", "4c", 0.1163, -0.0001, 0.3557], ["O", "4c", 0.1297, 0.8295, 0.9466], ["O", "4c", 0.1349, 0.4262, 0.7041], ["O", "4c", 0.1332, 0.1519, 0.9425], ["O", "4c", 0.1496, 0.4215, 0.198], ["O", "4c", 0.1667, 0.6805, 0.4633]], "relaxed_in": "r²SCAN", "starting_structure": "a calculated one from the Materials Project"}, "values": {"largest_r_pm_per_V": 3.74, "largest_n3r_pm_per_V": 28.9, "largest_n3r_over_the_permittivity_along_the_field_pm_per_V": 3.28, "of_the_largest_r": {"light_polarised": "at θ = 55° from z and φ = 113° from x", "field": "at θ = 43° from z and φ = 115° from x", "electrons_part_pm_per_V": 1.4, "ions_part_pm_per_V": 2.34, "clamped_permittivity_along_the_field": 9.29, "vibrations_that_give_most": [{"frequency_cm-1": 683, "part_pm_per_V": 0.93, "kinetic_energy": "70% on O and 30% on V"}, {"frequency_cm-1": 144, "part_pm_per_V": 0.58, "kinetic_energy": "50% on O, 25% on Sn and 25% on V"}]}, "of_the_largest_n3r_over_the_permittivity": {"light_polarised": "at θ = 48° from z and φ = 112° from x", "field": "at θ = 58° from z and φ = 101° from x", "refractive_index": 1.986, "r_pm_per_V": 3.5, "electrons_part_pm_per_V": 1.42, "ions_part_pm_per_V": 2.08, "clamped_permittivity_along_the_field": 8.35, "vibrations_that_give_most": [{"frequency_cm-1": 144, "part_pm_per_V": 0.73, "kinetic_energy": "50% on O, 25% on Sn and 25% on V"}, {"frequency_cm-1": 683, "part_pm_per_V": 0.67, "kinetic_energy": "70% on O and 30% on V"}]}, "r_pm_per_V": {"r22": 2.75, "r43": 2.53, "r32": 1.78, "r61": 1.45, "r63": -1.15, "r12": 0.88, "r41": -0.42, "r52": -0.18}, "electrons_parts_pm_per_V": {"r22": 1.79, "r43": 0.71, "r32": 0.61, "r61": 0.76, "r63": -0.08, "r12": 0.79}, "ions_parts_pm_per_V": {"r22": 0.95, "r43": 1.82, "r32": 1.17, "r61": 0.69, "r63": -1.08, "r12": 0.09}, "refractive_indices_for_light_polarised": {"at θ = 73° from z and φ = 0° from x": 1.848, "along b": 1.904, "at θ = 17° from z and φ = 180° from x": 2.074}}, "ground_state": {"method": "r²SCAN", "program": "dft", "energy_above_hull_meV_per_atom": 38, "magnetic_order": "none"}, "notes_on_the_results": {"notes": ["The electrons' response keeps r²SCAN's own gap, which is about 3.1 eV on its k-mesh, though a mesh can miss the band edges. The cell is clamped, as above its acoustic resonances, so the part that a piezoelectric strain adds is left out.", "The product n³r is largest for about the same light and field as r."]}, "run_times": {"this_property": ["r²SCAN DFPT Raman tensors and χ⁽²⁾ with their ground state (17 atoms, 3×3×3 k-mesh, further k-points of its own for the field's response): 46 s on 16 vCPUs (AMD EPYC).", "r²SCAN DFPT Γ-point phonons, permittivity and Born charges with their ground state (17 atoms, 36 k-points, further k-points of its own for the field's response): 48 s on 16 vCPUs (AMD EPYC).", "Together these used 25 vCPU-minutes."]}}